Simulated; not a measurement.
{"formula": "HfPd", "space_group": "Pm-3m", "property": "orbital make-up of the electronic states", "method": {"name": "r²SCAN, with Löwdin's projections of the states", "program": "our DFT code", "known_error": "In our tests on 61 crystals, our DFT code and VASP agreed within 0.05 eV on a centre and 1 point on a share nine times in ten, but another choice of orbitals often changes a share by 10 to 60% of itself, and typically moves a centre by 0.1 eV, or by 0.3 for an early metal's d and 0.7 for a metal's p."}, "notes": ["Our DFT code projects the states on free atoms' orbitals, made orthogonal by Löwdin's method, and our own script averages over energy, so counts and shares are approximate.", "A shell's centre is the mean energy of the middle 80% of its filled states, over all its element's atoms, and its marks are the means around their 10% and 90% points. Its count includes its share of the bonds, so a formally empty shell has one too.", "Energies are from the Fermi level, and states are counted down to −12 eV, or −17 for Hf 5d. A shell may have gaps between its marks, so its centre is a mean and needn't be a level. Weight in a distant band can pull a mark far out, and the centre too.", "Densities of states are of both spins, and are converged to about 5%, except beside narrow peaks and in dips. Those at the Fermi level are averaged over about 0.1 eV, so beside a steep edge they take in its tail.", "The rest of the states lies in shells that aren't named, such as most elements' outer s, or in no orbital, as between the atoms. Most metals' empty p shells aren't projected on, so their neighbours' counts and shares take in part of that weight.", "These states are calculated without spin–orbit coupling, which would split Hf 5d."], "structure": {"cell": {"a": 3.309}, "sites": [["Hf", "1a", 0, 0, 0], ["Pd", "1b", 0.5, 0.5, 0.5]], "relaxed_in": "r²SCAN", "starting_structure": "a calculated one from the Open Quantum Materials Database"}, "values": {"filled_shells": {"Hf 5d": {"electrons_per_atom": 2.9, "centre_eV": -2.75, "lower_mark_eV": -5.2, "upper_mark_eV": -0.3}, "Pd 4d": {"electrons_per_atom": 9.1, "centre_eV": -4.06, "lower_mark_eV": -5.2, "upper_mark_eV": -2.5}}, "states_at_the_fermi_level_per_eV_per_atom": 0.83, "mean_states_per_eV_per_atom_in_ranges_from_the_fermi_level": {"−1.5 to 0 eV": 0.66, "−0.3 to 0 eV": 0.83, "0 to 0.3 eV": 0.9, "0 to 1.5 eV": 1.02}, "shares_at_the_fermi_level_percent": {"Hf 5d": 68, "Pd 4d": 17, "the rest": 15}, "states_at_the_fermi_level_per_eV_per_atom_of_its_element": {"Hf 5d": 1.13, "Pd 4d": 0.28}}, "ground_state": {"method": "r²SCAN", "program": "our DFT code", "energy_above_hull_meV_per_atom": 87, "magnetic_order": "none"}, "notes_on_the_results": {"notes": ["Within 1.5 eV of the Fermi level the density of states, per eV and atom and averaged over about 0.1 eV, is highest (1.58) at +0.60 eV. It stays above half of that from −0.38 to +0.83 eV. Within 1.5 eV of the Fermi level it is lowest (0.39) at +0.95 eV.", "The remaining notes are on the crystal's structure and ground state.", "The crystal lies 87 meV per atom above another structure of this formula, one built by analogy in space group Cmcm."]}, "run_times": {"this_property": ["Our DFT code, r²SCAN single point with density of states (2 atoms, 11×11×11 k-mesh, 20×20×20 k-mesh for the density of states): 6 s on 4 vCPUs (AMD EPYC)."]}}